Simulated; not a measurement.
{"material": "amorphous Si₆₀Ba₄₀ oxide", "nominal_atomic_percent": {"Ba": 15.38, "O": 61.54, "Si": 23.08}, "how_its_cells_were_made": "The learned potential PET-MAD-S 1.6 cooled 6 melts of about 100 atoms (starting temperature 3700 to 4400 K) at 81 to 96 K/ps, with its pressure corrected to DFT's, to 45% of their starting temperature, and then to 300 K in a few ps. VASP, in r²SCAN+rVV10 without spin, then relaxed each glass's atoms and volume at 0 K. Springs kept the hot anions from pairing. So fast a quench leaves more disorder than a real glass has, and the composition may really crystallise or unmix.", "cell": "Number 3 of 6. One cell's values scatter about the glass's.", "atoms_in_the_cell": {"Ba": 15, "O": 61, "Si": 23}, "structure": {"method": "A learned potential's quench, last relaxed in r²SCAN+rVV10 by our DFT code.", "cubic_cell_side_angstrom": 11.708, "positions_angstrom": {"Ba": [[5.82, 10.85, 6.29], [7.7, 11.28, 9.84], [7.47, 6.61, 8.59], [1.98, 8.59, 0.29], [2.94, 5.84, 9.1], [0.76, 2.49, 10.47], [8.78, 3.73, 11.1], [1.95, 2.11, 6.61], [11.1, 5.5, 2.25], [11.69, 9.77, 3.59], [8.06, 3.17, 4.23], [10.3, 8.87, 9.72], [1.75, 2.07, 2.26], [3.52, 7.76, 4.72], [5.04, 2.35, 9.98]], "O": [[11.16, 0.5, 3.31], [3.66, 6.44, 0.77], [0.58, 5.96, 6.76], [5.79, 6.88, 10.99], [7.29, 11.09, 1.41], [10.8, 3.0, 2.52], [6.17, 1.64, 2.09], [11.04, 3.6, 6.71], [1.38, 9.81, 8.56], [6.23, 1.09, 4.68], [10.62, 1.11, 6.46], [2.0, 0.76, 8.74], [1.85, 4.48, 1.44], [10.69, 5.33, 8.73], [7.58, 8.67, 10.43], [8.07, 9.08, 7.49], [10.26, 10.89, 8.23], [9.84, 10.24, 5.73], [7.56, 9.12, 3.12], [0.6, 10.9, 6.32], [4.96, 3.18, 3.66], [6.59, 1.38, 7.94], [3.23, 10.12, 6.56], [2.45, 3.34, 4.4], [7.29, 3.76, 8.99], [6.93, 6.58, 3.48], [3.52, 10.81, 1.2], [8.44, 4.82, 2.21], [6.38, 3.79, 6.53], [6.0, 5.24, 1.31], [11.04, 1.04, 0.76], [10.44, 7.94, 6.94], [1.28, 4.04, 8.4], [9.5, 6.48, 10.56], [7.79, 7.1, 0.99], [5.15, 5.94, 7.73], [8.57, 7.92, 5.14], [2.99, 1.33, 11.62], [0.1, 10.11, 1.06], [8.77, 1.37, 2.25], [5.21, 11.65, 10.91], [11.21, 4.61, 11.28], [4.0, 3.53, 7.72], [5.97, 8.9, 0.94], [0.49, 6.95, 10.33], [1.29, 8.37, 6.32], [9.66, 10.77, 11.34], [3.64, 5.45, 3.16], [2.86, 10.59, 10.48], [5.28, 10.29, 3.06], [4.46, 4.63, 10.82], [3.91, 0.73, 3.29], [0.38, 11.37, 10.51], [7.56, 1.56, 11.57], [2.66, 10.01, 3.51], [11.42, 7.21, 4.52], [4.29, 5.0, 5.5], [5.94, 8.43, 5.15], [8.62, 2.71, 6.84], [1.7, 7.03, 2.31], [10.27, 2.3, 8.96]], "Si": [[7.19, 8.0, 4.27], [4.96, 4.55, 6.94], [0.04, 4.73, 7.68], [7.19, 2.84, 7.66], [3.74, 11.62, 11.47], [4.99, 5.71, 0.12], [3.78, 10.85, 2.79], [11.09, 11.2, 0.13], [7.32, 5.92, 2.02], [1.66, 11.13, 9.52], [10.97, 5.87, 10.31], [5.32, 1.6, 3.49], [10.43, 1.46, 2.29], [10.13, 2.38, 7.39], [2.62, 5.78, 1.9], [6.87, 7.96, 11.65], [9.16, 8.85, 6.36], [10.72, 11.22, 6.78], [0.01, 7.33, 6.06], [6.54, 9.87, 2.11], [7.45, 0.99, 1.33], [3.78, 4.19, 4.19], [1.72, 9.85, 6.94]]}}, "density": {"method": "The volume that VASP's r²SCAN+rVV10 gave after the learned potential's quench.", "known_error": "It was 4% from the measured density (root mean square) in 45 oxide glasses and dense films.", "g_per_cm3": 3.81}, "thermal_conductivity": {"method": "Calculated by the harmonic theory of Allen and Feldman, in r²SCAN+rVV10 without spin, by our plane-wave PAW DFT code. That relaxed the cell's atoms again at its volume, to 0.003 eV/Å, and found its force constants by perturbation theory, at 500 eV and Γ. They were interpolated to 4×4×4 wavevectors, with the long-ranged forces of the Born charges. A mode's diffusivity sums its couplings to the others by the heat flux, and we gave that sum's delta function a Gaussian's standard deviation of 1.2 meV, which is four spacings of the lower half of the modes. The modes have Bose–Einstein statistics, and the structure is frozen at every temperature. Anharmonicity, the long free paths of sound waves, any electrons' heat and a film's interfaces are left out.", "known_error": "It usually reads low, and it failed its check on films. For about 55 bulk oxide glasses at room temperature, it gave a median 0.8 of the measured value, and 0.65 to 1.1 for eight in ten. About a quarter of those were measured as diffusivities, which we multiplied by our own heat capacities. For 19 oxide and nitride films the median was 0.8 too, but that range was 0.5 to 1.6, and it predicted the changes between one laboratory's films no better than assuming none. In–Zn and In–Ga–Zn oxides read 0.45 to 0.75, and no oxide of Hf or Zr could be checked. Other temperatures are nearly unchecked, and the cold values can be much lower still, as Si₃N₄'s was at 100 K.", "cautions": ["Some of these results are doubtful; see the notes after them."], "at_300_k_w_per_m_k": 0.508, "along_x_y_and_z_at_300_k_w_per_m_k": [0.497, 0.577, 0.451], "by_temperature_w_per_m_k": {"100 K": 0.311, "150 K": 0.388, "200 K": 0.44, "250 K": 0.479, "300 K": 0.508, "400 K": 0.55, "500 K": 0.577, "600 K": 0.594}, "notes_on_the_results": {"cautions": ["In this cell, some interpolated modes away from Γ are imaginary, and are left out."]}}, "dielectric_response": {"method": "Perturbation theory in r²SCAN+rVV10 by our DFT code, on a shifted 2×2×2 mesh, with the ions' part from the harmonic modes at Γ. One soft mode can dominate that part in a cell.", "known_error": "These weren't themselves checked against measurements. In 356 oxide cells both constants were a median 2% above those of a method in VASP, whose static constant erred by about 25% against measured oxides. That one was 1.6 to 1.8 times too high for five of nine films with much La or Zr, and only 0.4 to 0.6 of the four highest measured constants, those of Nb₂O₅, SrTa₂O₆, LaLuO₃ and a bismuth borate.", "electronic_dielectric_constant": 2.66, "static_dielectric_constant": 10.3, "mean_born_charges_e": {"Ba": 2.62, "O": -1.8, "Si": 3.07}}, "run_times": ["r²SCAN+rVV10 relaxation, perturbation theory with a field and Allen–Feldman sums in our DFT code (99 atoms): 492 s on 16 vCPUs (AMD EPYC)."]}